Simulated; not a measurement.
{"formula": "C4H4CuN3O3", "space_group": "Pnma", "property": "one free layer's structure and bands, and the energy to peel it off the crystal", "method": {"name": "r²SCAN+rVV10, with HSE06 for the gap that is marked so", "program": "dft", "known_error": "In our tests its exfoliation energies lay within the wide scatter of measurements for three crystals and 35% under the one measurement for a fourth, the gaps of 11 monolayers were on average a fifth narrower than tunnelling spectra give on a substrate (which itself narrows them), and the ionisation energies of three dichalcogenides were within 0.15 eV of the usual values on a substrate, so that with the narrow gaps their affinities came out 0.4 to 0.6 eV too large, while wide-gap BN's ionisation energy was 1.5 eV too small. Those tests were all without HSE06."}, "notes": ["X lies along the layer's a, and Y along its b.", "The layer's values leave out spin–orbit coupling.", "The shortest contact between the crystal's layers is O–H.", "The layer was relaxed with about 14 Å of vacuum between its images, keeping its symmetry, and wasn't tested for distortions or unstable vibrations. Its cell is converged to about 0.3% by its stress, with any steps made between relaxations in fixed cells.", "The space group and the ground state are the bulk crystal's, as are the sizes of the errors in the later notes, though their warnings about the method hold for the layer too.", "The remaining notes are on the crystal's structure and ground state.", "r²SCAN+rVV10 puts Cu's and Ag's filled d levels too high, so such a compound's gap is typically 0.6 to 1.1 eV too narrow, and can close."], "caution": "Some of these results are doubtful; see the notes after them.", "values": {"exfoliation_energy_meV_per_Å2": 21.2, "exfoliation_energy_meV_per_atom": 37, "layer_band_gap_eV": 1.31, "layer_gap_is_direct": null, "layer_least_direct_gap_eV": 1.32, "layer_least_direct_gap_at": "a point 0.7 of the way from Γ to X", "layer_band_gap_hse06_eV": 2.36, "layer_ionisation_energy_eV": 5.16, "layer_electron_affinity_eV": 3.84, "layer_magnetic_order": "none", "layer_thickness_between_outermost_nuclei_Å": 5.49, "layer_strain_when_freed_percent": {"least": -0.4, "greatest": -0.3}, "layer_spacing_in_the_crystal_Å": 5.7, "shortest_contact_between_layers_Å": 2.59}, "structure": {"free_layer": {"layer_group_in_its_standard_setting": "pm2_1b", "cell": {"a": 6.451, "b": 8.114, "gamma": 90.0}, "columns": ["element", "x", "y", "height_Å"], "atoms": [["Cu", 0.0, 0.5149, -1.126], ["Cu", 0.0, 0.0149, 1.126], ["C", 0.3933, 0.4181, -2.09], ["C", 0.6067, 0.4181, -2.09], ["C", 0.3931, 0.6738, -1.117], ["C", 0.6069, 0.6738, -1.117], ["C", 0.3931, 0.1738, 1.117], ["C", 0.6069, 0.1738, 1.117], ["C", 0.3933, 0.9181, 2.09], ["C", 0.6067, 0.9181, 2.09], ["O", 0.0, 0.1549, -2.747], ["O", 0.0, 0.9833, -1.07], ["O", 0.0, 0.2455, -0.694], ["O", 0.0, 0.7455, 0.694], ["O", 0.0, 0.4833, 1.07], ["O", 0.0, 0.6549, 2.747], ["N", 0.2829, 0.5433, -1.557], ["N", 0.7171, 0.5433, -1.557], ["N", 0.0, 0.1278, -1.538], ["N", 0.0, 0.6278, 1.538], ["N", 0.2829, 0.0433, 1.557], ["N", 0.7171, 0.0433, 1.557], ["H", 0.3059, 0.3164, -2.508], ["H", 0.6941, 0.3164, -2.508], ["H", 0.305, 0.7778, -0.746], ["H", 0.695, 0.7778, -0.746], ["H", 0.305, 0.2778, 0.746], ["H", 0.695, 0.2778, 0.746], ["H", 0.3059, 0.8164, 2.508], ["H", 0.6941, 0.8164, 2.508]], "relaxed_in": "r²SCAN+rVV10"}, "bulk_crystal": {"cell": {"a": 8.135, "b": 6.48, "c": 11.394}, "sites": [["Cu", "4c", 0.0748, 0.25, 0.1603], ["C", "8d", 0.0815, 0.1436, 0.8406], ["C", "8d", 0.1801, 0.6437, 0.0856], ["O", "4c", 0.118, 0.25, 0.3537], ["O", "4c", 0.3569, 0.25, 0.1812], ["O", "4c", 0.4447, 0.25, 0.0002], ["N", "4c", 0.4728, 0.25, 0.1068], ["N", "8d", 0.0523, 0.5341, 0.1276], ["H", "8d", 0.1889, 0.0567, 0.814], ["H", "8d", 0.215, 0.0597, 0.5524]], "relaxed_in": "r²SCAN+rVV10", "starting_structure": "a measured one from the Crystallography Open Database"}}, "ground_state": {"method": "r²SCAN+rVV10", "program": "dft", "energy_above_hull_meV_per_atom": 481, "magnetic_order": "none"}, "notes_on_the_results": {"notes": ["The layer's gap comes out indirect, with its valence top at a point 0.6 of the way from Γ to X and its conduction bottom at X, but by under 0.1 eV, too little for the method to settle.", "In HSE06, by the DFT code, at the same positions and without spin–orbit coupling, the layer's gap is 2.36 eV, direct or nearly so. The crystal's gap in HSE06 is 2.18 eV."]}, "run_times": {"this_property": ["r²SCAN+rVV10 single point, 7 runs (60 atoms, 36 k-points): 10 to 16 s each on 16 vCPUs (AMD EPYC), summing to 91 s.", "r²SCAN+rVV10 single point, 2 runs (30 atoms, 12 k-points, cell with vacuum): 31 to 32 s each on 4 vCPUs (AMD EPYC).", "r²SCAN+rVV10 relaxation in a fixed cell, 5 runs: from 15 s (30 atoms, 12 k-points, cell with vacuum, 8 steps) to 37 s (60 atoms, 36 k-points, 8 steps) on 16 vCPUs (AMD EPYC), summing to 1.7 min.", "r²SCAN+rVV10 single point with band energies, 3 runs (30 atoms, 12 k-points, cell with vacuum): from 15 s (bands at 16 k-points) to 30 s (bands at 34 k-points) on 16 vCPUs, summing to 73 s.", "HSE06 single point with band energies, 2 runs: 25 s (30 atoms, 9 k-points, bands at 3 k-points, cell with vacuum) and 31 s (60 atoms, 24 k-points, bands at 1 k-point) on 32 vCPUs (AMD EPYC).", "Together these used 1.7 vCPU-hours."]}}